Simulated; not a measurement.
{"formula": "Co4N", "space_group": "Pm-3m", "property": "magnetic moments under pressure", "method": {"name": "r²SCAN, from cells of slightly less and more volume with the shape and atoms relaxed, at 0 K", "program": "dft", "known_error": "In our tests of r²SCAN on three strongly magnetic metals, the net moment's fall with pressure was within 12% of the measured one in two of them, but three times too small in YFe₂, and in 29 crystals whose d ln m/d ln V was 1 or more, another meta-GGA found no magnetic order in half, and typically differed by a factor of two in the rest."}, "notes": ["The remaining notes are on the crystal's structure and ground state.", "r²SCAN can give a metal moments that are too large, or that the real one lacks, and can choose the wrong order.", "r²SCAN puts the magnetic metals Cr, Fe and Co too low in energy beside many of their compounds, so this crystal's energy above the hull may be too high."], "caution": "Some of these results are doubtful; see the notes after them.", "structure": {"cell": {"a": 3.704}, "sites": [["Co", "1a", 0, 0, 0], ["Co", "3c", 0, 0.5, 0.5], ["N", "1b", 0.5, 0.5, 0.5]], "relaxed_in": "r²SCAN", "starting_structure": "a calculated one from the Materials Cloud three-dimensional crystals database, as copied in the data set Massive Atomic Diversity"}, "values": {"log_moment_slope_with_log_volume": null, "hydrostatic_bulk_modulus_GPa": 229}, "ground_state": {"method": "r²SCAN", "program": "dft", "energy_above_hull_meV_per_atom": 94, "magnetic_order": "ferromagnetic"}, "notes_on_the_results": {"notes": ["With 2% less and more volume (steps of 0.02 in ln V), and the shape and atoms relaxed, in the same magnetic order, the pressure changes by +4.69 and −4.47 GPa, which is a bulk modulus of 229 GPa.", "The integral of the spin density's size, which is 1.53 μB per atom, changes by −1.49% when squeezed and by +0.67% when stretched. Those make no single slope, as where the spin state changes. The squeezed side alone gives a d ln m/d ln V of 0.74 and the stretched side 0.34, and neither counts as a result.", "Its elastic constants didn't settle whether the structure is mechanically stable, and these results are for it with its symmetry kept."]}, "run_times": {"this_property": ["r²SCAN relaxation in a fixed cell, 3 runs (5 atoms, 13×13×13 k-mesh, spin-polarised, 1 step): 8 to 12 s each on 16 vCPUs, summing to 32 s."]}}